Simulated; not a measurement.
{"formula": "Mg3Hf2ZrN6", "space_group": "C2/m", "property": "dielectric response", "method": {"name": "r²SCAN perturbation theory, at 0 K", "program": "dft", "known_error": "In our tests against measurements, in r²SCAN, electronic permittivities over 5, in transition metals' compounds, were typically 16% too high (12 crystals), and static ones over 40 were from 6 to 130% too high, the largest worst (8, mostly measured at room temperature)."}, "notes": ["The indices and the reflectance, at normal incidence, hold well below the gap and above the vibrations, and the polarisability is by Clausius and Mossotti's relation. A single permittivity is a mean over directions, and the single index and the reflectance follow from the mean electronic permittivity. The principal indices are listed lowest first, and the birefringence is their spread.", "Tensors have x along a and y in the plane of a and b, and a Born tensor is that of the atom at its site's listed position, with a row for each direction of the field. An element's sites are numbered in the structure's order.", "The listed frequencies are harmonic, at Γ and transverse, with each degenerate set given once. Stability away from Γ wasn't calculated.", "The values leave out spin–orbit coupling.", "The remaining notes are on the crystal's structure and ground state.", "The gap in r²SCAN is typically 20 to 30% too narrow, by our tests."], "caution": "Some of these results are doubtful; see the notes after them.", "values": {"static_permittivity": 45.3, "electronic_permittivity": 7.35, "ionic_permittivity": 37.9, "refractive_index": 2.71, "principal_refractive_indices": [2.442, 2.837, 2.838], "birefringence": 0.396, "reflectance_below_the_gap": 0.213, "electronic_polarisability_Å3_per_formula_unit": 22.0, "static_permittivity_tensor": [[56.6, 0, 0], [0, 56.6, 0], [0, 0, 22.7]], "electronic_permittivity_tensor": [[8.05, 0, 0], [0, 8.05, 0], [0, 0, 5.96]], "born_charges_e": [{"site": "Mg1", "mean": 2.27, "tensor": [[1.94, 0, 0], [0, 1.89, 0], [-0.01, 0, 2.97]]}, {"site": "Mg2", "mean": 2.27, "tensor": [[1.9, 0, 0], [0, 1.93, 0], [0.01, 0, 2.97]]}, {"site": "Hf", "mean": 5.11, "tensor": [[6.11, 0, 0], [0, 6.11, 0], [0, 0, 3.1]]}, {"site": "Zr", "mean": 5.35, "tensor": [[6.37, 0, 0], [0, 6.38, 0], [0, 0, 3.31]]}, {"site": "N1", "mean": -3.72, "tensor": [[-4.06, 0, -0.01], [0, -4.04, 0], [0.01, 0, -3.07]]}, {"site": "N2", "mean": -3.73, "tensor": [[-4.05, 0.01, 0], [0, -4.06, -0.01], [-0.01, 0.01, -3.07]]}], "infrared_active_frequencies_cm-1": [123, 156, 156, 238, 242, 295, 297, 307, 314, 325, 337, 430, 450, 484, 507, 526, 539, 640], "permittivity_that_each_adds": [0.02, 6.5, 6.53, 0.07, 0.01, 8.67, 9.54, 0.71, 0.09, 0.34, 5.23, 0.22, 0.01, 0.0, 0.0, 0.0, 0.0, 0.0], "other_optical_frequencies_cm-1": [102, 194, 198, 296, 300, 313, 455, 481, 481, 485, 509, 532, 540, 634, 655], "highest_polar_longitudinal_frequency_cm-1": 676}, "structure": {"cell": {"a": 5.529, "b": 9.576, "c": 5.443, "beta": 109.79}, "sites": [["Mg", "2a", 0, 0, 0], ["Mg", "4g", 0, 0.333, 0], ["Hf", "4h", 0, 0.1667, 0.5], ["Zr", "2d", 0, 0.5, 0.5], ["N", "4i", 0.2437, 0, 0.7377], ["N", "8j", 0.2468, 0.3322, 0.7372]], "relaxed_in": "r²SCAN", "starting_structure": "a calculated one from the Alexandria database"}, "ground_state": {"method": "r²SCAN", "program": "dft", "energy_above_hull_meV_per_atom": 13, "magnetic_order": "none"}, "notes_on_the_results": {"notes": ["The k-mesh may be coarse for the vibrations. It wasn't refined further, since a small error in their forces would change the static permittivity by under 4%.", "Of the 37.9 that the ions add to the mean permittivity, 9.54 comes from the vibration at 297 cm⁻¹ (kinetic energy 65% N and 34% Mg), 8.67 from that at 295 cm⁻¹ (59% N and 40% Mg) and 6.53 from that at 156 cm⁻¹ (54% Mg, 22% Hf and 21% N). The lowest vibration that adds 0.1 or more is at 156 cm⁻¹ (54% Mg, 22% Hf and 21% N), and adds 6.50. The polar vibrations' mean frequency, weighted by what each adds and taken over inverse squares, is 218 cm⁻¹.", "The lowest optical vibration's kinetic energy is 97% Hf, and the highest one's 100% N.", "The structure's symmetry forbids piezoelectricity."]}, "run_times": {"this_property": ["r²SCAN DFPT Γ-point phonons, permittivity and Born charges with their ground state (12 atoms, 5×5×5 k-mesh, further k-points of its own for the field's response): 33 s on 16 vCPUs (AMD EPYC)."]}}